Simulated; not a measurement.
{"material": "Im-3m Ta(110) on P6/mmm ThIr₅(10-10)", "family": "joints between two conductors", "design": {"substrate": "ThIr5", "film": "Ta", "fit": 1}, "method": "One abrupt interface between two stoichiometric slabs in vacuum, at 0 K, with the film strained to the substrate. Indices are on the axes of each space group's standard setting. Each crystal was relaxed beforehand in r²SCAN+rVV10 in VASP. The learned potential PET-MAD ranked its faces and endings, and with D3 chose the arrangement, and but for magnetic metals and some other magnets set the film's thinning and inner displacements and each slab's far face, which DFT holds as they are. r²SCAN+rVV10 in our DFT code (PAW, 480 eV, dipole correction) relaxed up to 6 Å on each side of the interface, and the same atoms of each slab alone, for up to three pairs of endings. The values are those of the pair with the highest work of separation less the cost of its two cuts, which is the potential's less what the bare slabs gain in DFT.", "check_against_measurements": {"summary": "The works were compared with published values for 30 pairs. The 6 pairs of solid elements, whose values rest on estimated surface energies, were 0.27 J/m² off (root mean square), but the 24 of a metal on a carbide, nitride or boride, mostly measured as liquid drops and then raised by 28% (the median by which the solid metals' calculated surface energies exceed their liquids' measured surface tensions), were 1.3 J/m² too high on average, and their differences hardly beat predicting none (1.15 against 1.26 J/m²). The work functions of 41 faces, nearly all of elements, were 0.31 eV off, and 0.11 eV too low on average. Works between other compounds, and the distance, are unchecked. About a fifth of the library was added after this comparison: most of its magnets, ordered alloys and semimetals, every crystal of over 24 atoms, and those with Pr, Nd or a noble gas.", "properties": {"work of separation": {"bar": "missed, with an error in a change of 1.18 J/m², against a bar of 0.45 and 1.44 for predicting no change", "least_change_taken_as_resolved": "1.45 J/m²"}, "contact potential": {"bar": "missed, with an error in a change of 0.41 eV, against a bar of 0.30 and 0.82 for predicting no change", "least_change_taken_as_resolved": "0.45 eV"}}}, "warnings": ["Nothing tests how far the two crystals would react in time, or whether this interface could be grown. Other faces, endings or oxygen contents can give very different values."], "substrate": {"formula": "ThIr5", "space_group": "P6/mmm", "lattice_lengths_A": [5.281, 5.281, 4.333], "face": "(10-10)", "cells_in_the_ending": 1, "outer_planes_before_relaxing": "Ir, Ir₂ at 0.8 Å, Ir at 1.5 Å", "on_the_relaxed_bare_face": "each element's outermost atom lies at a depth of 0.0 Å for Ir and 2.8 Å for Th", "bare_work_function_eV": 5.63}, "film": {"formula": "Ta", "space_group": "Im-3m", "lattice_lengths_A": [3.294, 3.294, 3.294], "face": "(110)", "cells_in_the_ending": 1, "outer_planes_before_relaxing": "Ta, Ta at 2.3 Å", "note": "The lattice lengths are the unstrained crystal's, and the bare levels the strained film's.", "bare_work_function_eV": 4.94}, "fit": "6 cells of Ta(110) on 2 of ThIr₅(10-10), with [3-3-1] along [1-213], in 45.8 Å² and 66 atoms; the film is strained by +4.5% and −4.9% in the plane and +0.1% along its normal", "values": {"work_of_separation_J_per_m2": 5.59, "shortest_distance_across_A": 2.39, "contact_potential_eV": -0.69}, "standard_errors": {}, "definitions": {"work_of_separation_J_per_m2": "The energy to part the interface into two relaxed slabs, with the film still strained.", "shortest_distance_across_A": "The shortest distance between an atom of the substrate and one of the film.", "contact_potential_eV": "The film's work function less the substrate's, on the bare faces that join."}, "search": ["the learned potential PET-MAD, with D3's dispersion, relaxed 32 placings of 2 pairs of endings, and has a work of separation of 6.06 J/m² for this one", "ThIr₅ ends, before relaxing and in one cell of its face, in Ir, Ir₂ at 0.8 Å, Ir at 1.5 Å"], "other_endings": [], "bonding": "shortest distance across 2.39 Å (Ta–Ir, the film's atom first); contacts within 1.17 times their covalent radii and 0.7 Å of both atoms' shortest: Ta–Ir 41.5 per nm² at 2.39–3.09 Å", "structure": {"cell_A": [[4.333, 5.281, 0.0], [-4.333, 5.281, 0.0], [0.0, 0.0, 38.4]], "symbols": "Th Ir Ir Ir Ir Ir Th Ir Ir Ir Ir Ir Th Ir Ir Ir Ir Ir Th Ir Ir Ir Ir Ir Th Ir Ir Ir Ir Ir Th Ir Ir Ir Ir Ir Ta Ta Ta Ta Ta Ta Ta Ta Ta Ta Ta Ta Ta Ta Ta Ta Ta Ta Ta Ta Ta Ta Ta Ta Ta Ta Ta Ta Ta Ta", "substrate_atoms": 36, "positions_from_the_learned_potential_A": [[-0.04, 2.4, 7.95], [2.16, 5.43, 7.69], [-0.0, 10.36, 9.11], [-2.18, 6.3, 10.15], [2.16, 3.68, 9.72], [-0.0, 2.53, 10.78], [-0.06, 5.22, 12.29], [2.16, 2.68, 12.21], [-0.0, 2.64, 13.74], [2.17, 3.96, 14.51], [-2.17, 6.6, 14.51], [0.0, 5.28, 15.38], [-0.01, 2.56, 16.64], [2.34, 5.44, 16.85], [0.01, 0.06, 18.7], [-1.97, 6.66, 19.08], [1.98, 4.08, 19.14], [0.09, 2.42, 19.64], [-0.04, 7.68, 7.95], [-2.17, 5.43, 7.69], [-0.0, 5.08, 9.11], [2.16, 6.3, 10.15], [-2.17, 3.68, 9.72], [-0.0, 7.81, 10.78], [4.28, 5.22, 12.29], [-2.17, 2.68, 12.21], [0.0, 7.92, 13.74], [-2.17, 3.96, 14.51], [2.17, 6.6, 14.51], [0.01, 0.01, 15.19], [-0.02, 8.02, 16.61], [-2.34, 5.17, 16.87], [-0.01, 5.3, 18.02], [2.0, 6.71, 19.19], [-1.97, 4.05, 19.39], [-0.06, 8.25, 19.53], [2.92, 5.49, 30.71], [-0.33, 9.44, 28.5], [2.91, 5.48, 26.15], [-0.4, 9.45, 23.82], [2.95, 5.52, 21.36], [2.19, 2.85, 30.71], [-1.06, 6.8, 28.5], [2.19, 2.84, 26.15], [-1.03, 6.79, 23.72], [2.24, 2.83, 21.45], [0.75, 8.13, 30.71], [1.83, 6.8, 28.5], [0.75, 8.12, 26.15], [1.89, 6.77, 23.88], [0.85, 8.06, 21.74], [-2.86, 5.49, 30.71], [-1.78, 4.16, 28.5], [-2.86, 5.48, 26.15], [-1.85, 4.2, 23.92], [-2.92, 5.5, 21.4], [0.03, 5.49, 30.71], [1.11, 4.16, 28.5], [0.02, 5.48, 26.15], [1.1, 4.18, 23.73], [0.04, 5.49, 20.72], [-0.69, 2.85, 30.71], [0.39, 1.52, 28.5], [-0.7, 2.84, 26.15], [0.45, 1.52, 23.85], [-0.75, 2.98, 21.83]], "relaxed_positions_A": [[-0.04, 2.4, 7.95], [2.16, 5.43, 7.69], [-0.0, 10.36, 9.11], [-2.18, 6.3, 10.15], [2.16, 3.68, 9.72], [-0.0, 2.53, 10.78], [-0.06, 5.22, 12.29], [2.16, 2.68, 12.21], [0.0, 2.64, 13.74], [2.17, 3.96, 14.51], [-2.17, 6.6, 14.51], [0.0, 5.27, 15.44], [-0.02, 2.55, 16.67], [2.3, 5.38, 16.85], [0.02, 0.01, 18.67], [-1.97, 6.6, 19.16], [1.98, 4.03, 19.19], [0.08, 2.35, 19.69], [-0.04, 7.68, 7.95], [-2.17, 5.43, 7.69], [-0.0, 5.08, 9.11], [2.16, 6.3, 10.15], [-2.17, 3.68, 9.72], [-0.0, 7.81, 10.78], [4.28, 5.22, 12.29], [-2.17, 2.68, 12.21], [0.0, 7.92, 13.74], [-2.17, 3.96, 14.51], [2.17, 6.6, 14.51], [0.0, -0.0, 15.2], [-0.0, 8.01, 16.64], [-2.3, 5.21, 16.86], [-0.0, 5.28, 18.07], [2.01, 6.65, 19.23], [-1.96, 3.99, 19.37], [-0.07, 8.22, 19.62], [2.92, 5.39, 30.79], [-0.33, 9.35, 28.59], [2.91, 5.38, 26.24], [-0.4, 9.35, 23.91], [2.96, 5.4, 21.39], [2.2, 2.75, 30.79], [-1.06, 6.71, 28.59], [2.19, 2.74, 26.24], [-1.02, 6.69, 23.82], [2.21, 2.72, 21.53], [0.75, 8.03, 30.79], [1.83, 6.71, 28.59], [0.75, 8.02, 26.24], [1.89, 6.66, 23.95], [0.83, 7.95, 21.81], [-2.86, 5.39, 30.79], [-1.78, 4.06, 28.59], [-2.86, 5.38, 26.24], [-1.85, 4.11, 23.97], [-2.93, 5.38, 21.43], [0.03, 5.39, 30.79], [1.11, 4.06, 28.59], [0.03, 5.38, 26.24], [1.09, 4.07, 23.82], [0.03, 5.39, 20.85], [-0.69, 2.75, 30.79], [0.39, 1.42, 28.59], [-0.7, 2.74, 26.24], [0.44, 1.4, 23.93], [-0.77, 2.86, 21.87]], "largest_force_eV_per_A": 0.072}, "run_times": ["structure search with the learned potential PET-MAD and D3 (66 atoms): 110 s on 16 vCPUs (AMD EPYC).", "r²SCAN+rVV10 relaxation of a slab in our DFT code, 3 runs (30 to 66 atoms): 58 to 784 s each on 16 vCPUs (AMD EPYC).", "r²SCAN+rVV10 single point of a slab in our DFT code, 3 runs (30 to 66 atoms): 35 to 308 s each on 16 vCPUs (AMD EPYC, Intel Xeon)."]}